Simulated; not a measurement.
{"formula": "CuAuZn3", "space_group": "P2_1/m", "property": "plasma frequency and Fermi velocity", "method": {"name": "r²SCAN", "program": "The DFT code and BoltzTraP2 26.3.1", "known_error": "In our tests on 28 metals, its plasma frequencies missed the measured ones by 13% in the median and were mostly too high, most of all in the magnets Fe and FeSn, at 1.7 and 2.6 times the measured."}, "notes": ["BoltzTraP2 interpolated the bands from 1092 irreducible k-points. The sums over the Fermi surface are at 300 K, without spin–orbit coupling. The plasma frequency is Drude's, unscreened. All electrons are taken to have one mean free path λ, which isn't calculated. Correlations that make electrons heavier are left out."], "values": {"plasma_frequency_eV": 7.03, "rms_fermi_velocity_1e5_m_per_s": 10.9, "resistivity_times_mean_free_path_1e-16_ohm_m2": 11.3, "lowest_plasma_frequency_eV": 6.61, "highest_plasma_frequency_eV": 7.31, "resistivity_times_mean_free_path_along_best_axis_1e-16_ohm_m2": 10.4, "resistivity_times_mean_free_path_along_worst_axis_1e-16_ohm_m2": 12.4}, "structure": {"cell": {"a": 4.172, "b": 5.337, "c": 6.789, "beta": 106.65}, "sites": [["Cu", "2e", 0.2042, 0.25, 0.4052], ["Au", "2e", 0.1161, 0.25, 0.0101], ["Zn", "2e", 0.798, 0.25, 0.6135], ["Zn", "4f", 0.3622, 0.5054, 0.7513]], "relaxed_in": "r²SCAN", "starting_structure": "a calculated one from the Alexandria database"}, "ground_state": {"method": "r²SCAN", "program": "dft", "energy_above_hull_meV_per_atom": 58, "magnetic_order": "none"}, "notes_on_the_results": {"notes": ["The plasma frequency is 7.31 eV along b, 7.14 along a and 6.61 normal to the ab plane, with a root mean square of 7.03. On their own k-mesh, these sums have 0.23 states per eV and atom at the Fermi level.", "The resistivity times λ is 10.4 × 10⁻¹⁶ Ω m² along b, 11.3 along a and 12.4 normal to the ab plane, with a harmonic mean of 11.3."]}, "run_times": {"this_property": ["r²SCAN single point with band energies, 5 runs (10 atoms, 320 k-points): from 9 s (bands at 410 k-points) to 33 s (bands at 1,092 k-points) on 16 vCPUs, summing to 91 s.", "BoltzTraP2, band interpolation and Boltzmann transport, 3 runs (10 atoms, 6 bands): from 9 s (410 irreducible k-points) to 11 s (1,092 irreducible k-points) on 4 vCPUs (AMD EPYC), summing to 30 s.", "Together these used 26 vCPU-minutes."]}}